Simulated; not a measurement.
{"formula": "BaMo4O8(PO4)2", "space_group": "I-42m", "property": "point defect", "of": {"defect": "interstitial Ba"}, "method": {"name": "r²SCAN supercell at one k-point, searched from several starting structures in PBEsol, corrected for its size, and set against HSE06's band edges", "program": "VASP 6.6.1, with our DFT code for the band edges and the permittivity, and pydefect 0.10.1 for the correction"}, "notes": ["Charges from +2 to −4 were calculated, in a supercell of 92 atoms whose images lie 10.6 Å apart. There, at one mean-value k-point, away from Γ, VASP relaxed 17 defect structures with PBEsol, and then, with r²SCAN, the best at each charge that the defect held. A relaxation stops, often at its first step in the second functional, once it is predicted to gain under 4 meV more in the first or 8 meV in the second, and that gain is counted. One that runs out of steps may have up to 50 meV left. The size correction (after Kumagai and Oba) uses a static permittivity of 7.6 to 9.0 by axis.", "O₂ is taken as no richer than at 1000 K and 1 bar, and all else is at 0 K.", "Only its likeliest places were calculated, so a lower one may have been missed. Only the nearest neighbours are listed, so longer bonds may be left out. In such a compound of Mo, HSE06's gap may be too wide as well as too narrow, and the levels' depths err with it. The edges' error also passes into the formation energies of charged states, and of those with a shallow or localised carrier.", "The remaining notes are on the crystal's structure and ground state.", "The gap in r²SCAN is typically 20 to 30% too narrow, by our tests."], "caution": "Some of these results are doubtful; see the notes after them.", "structure": {"cell": {"a": 7.475, "c": 11.254}, "sites": [["Ba", "2a", 0, 0, 0], ["Mo", "8i", 0.1219, 0.1219, 0.3697], ["P", "4c", 0, 0.5, 0], ["O", "8i", 0.1291, 0.1291, 0.5865], ["O", "8i", 0.1411, 0.1411, 0.2211], ["O", "16j", 0.1144, 0.3744, 0.9222]], "relaxed_in": "r²SCAN", "starting_structure": "a measured one from the Crystallography Open Database"}, "values": {"host_band_gap_eV": 3.21, "stable_charges": [2, 1], "further_charges_may_be_stable": true, "transition_levels": [{"charges": "+2/+1", "above_valence_band_eV": 2.2, "below_conduction_band_eV": 1.01}], "formation_energy_with_fermi_level_at_valence_band_top_eV": {"+2": 0.07, "+1": 2.27}, "formation_energy_with_fermi_level_in_mid_gap_eV": 3.28, "growth_for_these_energies": {"favours_the_defect": "most", "chemical_potentials_from_elements_at_0_K_eV": {"Ba": -6.0}, "in_equilibrium_with": ["solid Mo₄O₁₁ from OQMD", "solid MoO₂ from the Materials Project", "solid Ba₂P₂O₇ from the Materials Project"]}, "opposite_growth": {"chemical_potentials_from_elements_at_0_K_eV": {"Ba": -6.37}, "in_equilibrium_with": ["solid Mo₄O₁₁ from OQMD", "solid Mo₃O₆(P₂O₇) (structure by analogy)", "solid BaMo₂O₃(PO₄)(P₂O₇) from Alexandria"], "adds_to_formation_energy_eV": 0.37}, "unpaired_electrons": {"+2": 0, "+1": 1}, "capture_of_a_carrier": {"charge_before": 1, "captures": "hole", "zero_phonon_line_eV": 2.2, "relaxation_energy_eV": 0.33, "mean_phonon_energy_meV": 76, "huang_rhys_factor": 4.3, "classical_barrier_to_nonradiative_capture_eV": 2.67, "emission_peak_if_radiative_eV": 1.87, "emission_width_at_300_K_eV": 0.39}}, "ground_state": {"method": "r²SCAN", "program": "our DFT code", "energy_above_hull_meV_per_atom": 0, "magnetic_order": "none"}, "notes_on_the_results": {"notes": ["Aligned by the mean electrostatic potential, HSE06's valence-band top lies 0.63 eV below r²SCAN's, and its conduction-band bottom 0.26 eV above r²SCAN's, whose gap is 2.32 eV with the supercell's settings. Unless it is said below, a deep level stays put while those edges move, so its depth changes by that edge's shift.", "At a charge of +2, it has 8 O at 2.64 to 2.73 Å. At a charge of +1, with one unpaired electron and 74% of the atoms' spin on four Mo, it has 8 O at 2.64 to 2.72 Å. At a charge of −1, with one unpaired electron and 50% of the atoms' spin on one Mo, it has 8 O at 2.56 to 2.84 Å. At a charge of −2, it has 9 O at 2.52 to 3.07 Å. At a charge of −3, with one unpaired electron and 59% of the atoms' spin on two Mo, it has 8 O at 2.56 to 2.80 Å.", "From its element at 0 K, whatever else that would form, it costs 6.00 eV less.", "At a charge of +1 the defect can capture a hole from the valence-band top, which frees 2.20 eV. The atoms then move, by 1.0 amu^½ Å in mass-weighted distance, and give 0.33 eV to phonons, so the emission peaks at 1.87 eV. Of that relaxation, 0.20 eV is the correction for the cell's size, mostly for the ions' polarisation beyond it. The motion and its forces are only those within the cell. By the forces that set off that motion, the phonons' mean energy is 76 meV, and so the Huang–Rhys factor is 4.3. That makes the band 0.37 eV wide at half its height in the cold, and 0.39 eV at 300 K. The two states' parabolas cross 2.7 eV up, which is the classical barrier to capture without light. Any error in HSE06's gap passes into these energies. Stiff modes rule the phonons' mean energy, so the Huang–Rhys factor is a lower bound. The hole is taken from its band's edge, though by this method it first traps itself in this crystal, by 0.81 eV, which would lower the zero-phonon line by as much. In our tests in GaN, this method's emission peaks were 0.15 to 0.9 eV too low.", "At a charge of −1 or −2 or −3 the defect has more electrons than its kind usually holds. The extra electrons may be trapped on the host's atoms beside it, and no run shows whether they would be lower if trapped far away.", "At a charge of −1, but for the move of the conduction-band bottom to HSE06's, electrons are bound hardly more deeply than in the perfect crystal, if at all, and may lie on the host. So that charge isn't counted. Whether a charge more negative than +1 is stable isn't known, since that turns on an energy that this method can't give.", "These numbers aren't settled, and are only for information. With the Fermi level at the valence-band top, the formation energy came out at 4.81 eV at a charge of 0, 7.34 eV at −1, 10.13 eV at −2, 13.23 eV at −3 and 16.57 eV at −4. Counted from the valence-band top, the runs put the level (+1/−1) at 2.54 eV, the level (−1/−2) at 2.79 eV and the level (−2/−3) at 3.10 eV."], "on_the_method": {"known_error": "This sort of defect wasn't checked systematically, but donors' levels deeper than 0.1 eV were 0.4 eV from measured ones on average, and anion vacancies' 0.6 eV; formation energies were 0.5 eV off for Schottky and Frenkel pairs, nearly all in halides, and a like calculation of neutral oxygen vacancies was 0.8 eV off."}}, "run_times": {"this_property": ["Our DFT code, r²SCAN single point (23 atoms, 3×3×3 k-mesh): 10 s on 4 vCPUs (AMD EPYC).", "Our DFT code, HSE06 single point with band energies (23 atoms, 3×3×3 k-mesh, bands at 5 k-points): 2.1 min on 16 vCPUs (AMD EPYC).", "Our DFT code, r²SCAN single point with band energies (23 atoms, 75 k-points, bands at 4 k-points): 17 s on 4 vCPUs (AMD EPYC).", "Our DFT code, r²SCAN DFPT Γ-point phonons, permittivity and Born charges with their ground state (23 atoms, 75 k-points, further k-points of its own for the field's response): 71 s on 16 vCPUs (AMD EPYC).", "pydefect, finite-size charge corrections, 21 runs: 2 to 4 s each on 4 vCPUs (AMD EPYC), summing to 58 s.", "Its runs, timed or not, include those on the perfect crystal, and any on an element, but not those behind its hull of competing phases."]}}